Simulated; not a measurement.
{"formula": "Ge2BrCl3", "space_group": "C2/m", "property": "spin–orbit splittings at the band edges", "method": {"name": "r²SCAN with spin–orbit coupling", "program": "dft", "known_error": "In our tests on 11 semiconductors with no atom heavier than tellurium, r²SCAN's split-off energies were typically 5% under the measured ones (in Carrier and Wei, arXiv:cond-mat/0403409), while its gaps are usually too narrow, and its spin splittings have had only one test against measurement (Sakano et al., arXiv:1205.3005)."}, "notes": ["The bands, and so the gap, were made self-consistent with spin–orbit coupling, with no atom moved.", "The crystal has an inversion, which with time reversal keeps every level twofold, so no band's spins are split.", "Coordinates of k are in the reciprocal axes of the conventional cell.", "The remaining notes are on the crystal's structure and ground state.", "The gap of a halide in r²SCAN+rVV10 is typically 25 to 35% too narrow, by our tests."], "values": {"r²SCAN_gap_without_the_coupling_eV": 2.86, "r²SCAN_gap_with_the_coupling_eV": 2.85, "valence_top_at": "zone-boundary point k = (1, 0, 0)", "conduction_bottom_at": "zone-boundary point k = (1, 0, 0)", "valence_spin_splitting_meV": 0, "valence_spin_splitting_coefficient_α_eV_Å": 0, "conduction_spin_splitting_meV": 0, "conduction_spin_splitting_coefficient_α_eV_Å": 0}, "structure": {"cell": {"a": 17.23, "b": 3.848, "c": 12.162, "beta": 122.25}, "sites": [["Ge", "4i", 0.1366, 0, 0.3753], ["Ge", "4i", 0.365, 0, 0.1232], ["Br", "4i", 0.0826, 0, 0.6986], ["Cl", "4i", 0.2175, 0, 0.088], ["Cl", "4i", 0.2855, 0, 0.4141], ["Cl", "4i", 0.4103, 0, 0.7854]], "relaxed_in": "r²SCAN+rVV10", "starting_structure": "a calculated one from the Alexandria database"}, "ground_state": {"method": "r²SCAN+rVV10", "program": "dft", "energy_above_hull_meV_per_atom": 50, "magnetic_order": "none"}, "notes_on_the_results": {"notes": ["Without the coupling, neither edge is a threefold level that lies clear of the other bands, so no split-off energy is given.", "The remaining notes are on the crystal's structure and ground state.", "Another structure of this formula, one from our own calculations in space group Pmn2_1, lies 34 meV per atom below the crystal."]}, "run_times": {"this_property": ["r²SCAN single point, 2 runs (12 atoms): 9 s (36 k-points) and 16 s (120 k-points) on 4 vCPUs (Intel Xeon).", "r²SCAN single point with band energies (12 atoms, 36 k-points, bands at 60 k-points): 10 s on 16 vCPUs (Intel Xeon).", "r²SCAN single point with band energies (12 atoms, 36 k-points, bands at 5 k-points): 8 s on 4 vCPUs (Intel Xeon).", "r²SCAN+SOC single point with band energies (12 atoms, 36 k-points, with a search for the band edges over many further k-points): 15 s on 16 vCPUs (Intel Xeon).", "Together these used 8.9 vCPU-minutes."]}}